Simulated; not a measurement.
{"formula": "HgGa2Cl8", "space_group": "C2/m", "property": "relaxed structure and formation energy", "method": {"name": "r²SCAN+rVV10", "program": "dft", "known_error": "On crystals of molecules or chains in our tests, it missed measured formation enthalpies by 0.07 eV per atom and volumes by 3% on average. Its competing phases and elements may have used any of our builds. Put on one zero, their energies agreed within 0.13 meV per atom in nine of ten, but about one magnetic run in fifty ended in another state."}, "notes": ["The values with spin–orbit coupling rest on a further run, with no atom moved. All the others leave it out.", "The hull is built from a list of measured and predicted phases of these elements, in the same method. Most of those were relaxed by a learned potential and then loosely by DFT, which in a few left the potential's cell as it was.", "A label such as Cl1 counts that element's sites, in the structure's order.", "The gap of a halide in r²SCAN+rVV10 is typically 25 to 35% too narrow, by our tests."], "caution": "Some of these results are doubtful; see the notes after them.", "structure": {"cell": {"a": 12.915, "b": 7.516, "c": 6.121, "beta": 95.22}, "sites": [["Hg", "2a", 0, 0, 0], ["Ga", "4i", 0.1848, 0, 0.6314], ["Cl", "4i", 0.1799, 0, 0.2716], ["Cl", "4i", 0.3442, 0, 0.7576], ["Cl", "8j", 0.0939, 0.2268, 0.7468]], "relaxed_in": "r²SCAN+rVV10", "before_relaxation": {"source": "a calculated one from the Open Quantum Materials Database", "space_group": "C2/m", "cell": {"a": 12.346, "b": 9.106, "c": 6.199, "beta": 97.17}, "sites": [["Hg", "2a", 0, 0, 0], ["Ga", "4i", 0.2014, 0, 0.6548], ["Cl", "4i", 0.1915, 0, 0.296], ["Cl", "4i", 0.3697, 0, 0.7881], ["Cl", "8j", 0.1049, 0.1884, 0.7665]]}}, "values": {"formation_energy_eV_per_atom": -1.228, "energy_above_hull_meV_per_atom": 9, "cohesive_energy_eV_per_atom": 2.8, "band_gap_eV": 3.12, "gap_is_direct": true, "least_direct_gap_eV": 3.12, "density_g_per_cm3": 3.5, "volume_Å3_per_atom": 26.9, "magnetic_order": "none", "formation_energy_with_spin_orbit_eV_per_atom": -1.224, "band_gap_with_spin_orbit_eV": 3.11, "least_direct_gap_with_spin_orbit_eV": 3.11, "dimensions_of_bonding": 1, "is_polar": false, "nearest_neighbours_Å": {"Ga–Cl": 2.13, "Hg–Cl": 2.67}, "neighbours": {"Hg": "6 Cl (4 at 2.67 and 2 at 2.73 Å) [HgCl₆ octahedron, angles 79 to 101°]", "Ga": "4 Cl (1 at 2.13, 1 at 2.20 and 2 at 2.22 Å) [GaCl₄ tetrahedron, angles 100 to 114°]", "Cl1": "1 Ga at 2.20 Å and 1 Hg at 2.73 Å (Ga–Cl–Hg 124°)", "Cl2": "1 Ga at 2.13 Å", "Cl3": "1 Ga at 2.22 Å and 1 Hg at 2.67 Å (Ga–Cl–Hg 89°)"}, "shortest_distances_of_other_pairs_Å": {"Hg–Ga": 3.43}, "lowest_mixture_of_other_formulas": [{"formula": "GaCl3", "space_group": "P2_1/c", "share_of_atoms": 0.727, "formation_energy_eV_per_atom": -1.366, "structure_is_by_analogy": true}, {"formula": "HgCl2", "space_group": "Pnma", "share_of_atoms": 0.273, "formation_energy_eV_per_atom": -0.845, "structure_is_from": "the Materials Project"}], "energy_above_that_mixture_meV_per_atom": -4}, "notes_on_the_results": {"notes": ["DFT reaches this structure both by itself and after a learned potential has taken the relaxation's first steps. No distortion of lower symmetry was looked for, except any that an order of spins or orbitals brings, so the crystal may be unstable against one.", "The crystal's relaxation moved far from the starting structure.", "Through its 6 Cl, Hg shares edges with 2 Ga, and corners with 2 Ga. Through its 4 Cl, Ga shares an edge with 1 Hg, and a corner with 1 Hg.", "The strongest bonds, judged by their lengths, form chains, and the shortest contact between those is Cl–Cl at 3.58 Å.", "The formation energy is relative to solid Hg, α-Ga and Cl₂ molecules.", "The crystal lies 9 meV per atom above another structure of this formula, one built by analogy with a form of CdGa₂Cl₈, in space group Pc. That structure has a formation energy of −1.237 eV per atom and 26.7 Å³ per atom, and is listed with 22 atoms in its primitive cell. On its own mesh of k-points, that structure's gap is 3.2 eV in r²SCAN+rVV10.", "The GaCl₃ in the mixture lies 5 meV per atom below a measured form, which is in space group C2/m (COD 8103997).", "No moments survive from a start with parallel spins.", "The band gap is direct, at Γ."]}, "run_times": {"relaxation_and_ground_state": ["The learned potential PET-MAD, first guess at the structure, which DFT may not use (11 atoms): 14 s on 4 vCPUs (Intel Xeon).", "r²SCAN+rVV10 single point, 3 runs (11 atoms): from 6 s (24 k-points) to 13 s (30 k-points, spin-polarised) on 4 vCPUs (AMD EPYC), summing to 32 s.", "r²SCAN+rVV10 relaxation, 3 runs (11 atoms): from 8 s (24 k-points, 7 steps) to 9 s (30 k-points, 8 steps) on 16 vCPUs (AMD EPYC), summing to 25 s.", "r²SCAN+rVV10 relaxation (11 atoms, 24 k-points, 6 steps): 18 s on 4 vCPUs (AMD EPYC).", "r²SCAN+rVV10 single point with band energies (11 atoms, 30 k-points, bands at 77 k-points): 7 s on 16 vCPUs (AMD EPYC).", "r²SCAN+rVV10 single point with band energies (11 atoms, 30 k-points, bands at 20 k-points): 9 s on 4 vCPUs (AMD EPYC).", "r²SCAN+rVV10+SOC single point with band energies (11 atoms, 24 k-points, bands at 11 k-points): 10 s on 16 vCPUs (AMD EPYC).", "Together these used 16 vCPU-minutes."]}}